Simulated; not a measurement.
{"formula": "Li4TiMoO6", "space_group": "C2", "property": "magnetic ground state among collinear orders", "method": {"name": "r²SCAN+U (U = 1.4 eV on Ti and 2.7 eV on Mo)", "program": "dft", "known_error": "On oxides and halides with a U in our tests, it told rightly whether a magnet has a net moment or is an antiferromagnet in 158 of 184, missed measured ordered moments by 0.3 μB on average, and gave an order to 10 of 11 that really have none. Its competing phases and elements may have used any of our builds. Put on one zero, their energies agreed within 0.13 meV per atom in nine of ten, but about one magnetic run in fifty ended in another state."}, "notes": ["The moments are spins alone, and a site's is that within a sphere whose radius is about 0.4 of its atom's shortest bond. That holds only a third to three quarters of a 4d or 5d ion's spin.", "A label such as O3 counts that element's sites, in the structure's order.", "The gap in r²SCAN+U may be too narrow, but a U on Mo or W can also open a gap in a crystal that is really a metal."], "caution": "Some of these results are doubtful; see the notes after them.", "values": {"magnetic_order": "antiferromagnetic", "kind_of_order_is_decided_in_this_method": true, "net_moment_μB_per_formula_unit": 0.0, "site_moments_μB": {"Mo": [1.06, -1.06], "O3": [0.05, -0.05]}, "list_of_orders": [{"order": "the ground state's order (spins opposed in half of the Mo–Mo pairs at 5.12 Å and all at 5.14 Å)", "energy_meV_per_magnetic_atom": -1.3}, {"order": "spins opposed in none of the Mo–Mo pairs at 5.12 Å and all at 5.14 Å", "energy_meV_per_magnetic_atom": -1.2}, {"order": "spins opposed in half of the Mo–Mo pairs at 5.12 Å and none at 5.14 Å", "energy_meV_per_magnetic_atom": -0.4}, {"order": "parallel spins", "energy_meV_per_magnetic_atom": 0}, {"order": "spins opposed in all of the Mo–Mo pairs at 5.12 Å and none at 5.14 Å", "energy_meV_per_magnetic_atom": 0.2}]}, "structure": {"cell": {"a": 5.188, "b": 8.818, "c": 5.14, "beta": 110.67}, "sites": [["Li", "2a", 0, 0, 0], ["Li", "2a", 0, 0.3161, 0], ["Li", "2a", 0, 0.6561, 0], ["Li", "2b", 0, 0.1611, 0.5], ["Ti", "2b", 0, 0.486, 0.5], ["Mo", "2b", 0, 0.8281, 0.5], ["O", "4c", 0.2265, 0.6551, 0.7301], ["O", "4c", 0.2399, 0.4836, 0.2704], ["O", "4c", 0.2413, 0.3366, 0.735]], "relaxed_in": "r²SCAN+U (U = 1.4 eV on Ti and 2.7 eV on Mo)", "starting_structure": "a calculated one from the Open Quantum Materials Database"}, "ground_state": {"method": "r²SCAN+U", "program": "dft", "energy_above_hull_meV_per_atom": 15}, "notes_on_the_results": {"notes": ["By their coarse meshes of k-points, the list's energies can be several meV off.", "Spins are opposed in half of the Mo–Mo pairs at 5.12 Å and in all at 5.14 Å. The spins form alternating (1 1 −1) layers, 3.8 Å apart.", "This is the lowest state found from seven collinear starts. The list's distances and energies, per Mo, are from rougher runs with fewer k-points, on the structure relaxed from parallel spins. With the full k-points, and relaxed only where that promised a gain, this state lies 1.3 meV per Mo below parallel spins. Relaxing this order promised next to no gain, so its structure is the one to which the parallel start relaxed. The list leaves out further states, from +0.5 up.", "The electrons with a U may settle in several states, and this is the lowest that a search found in this cell."]}}